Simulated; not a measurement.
{"formula": "AgAu3", "space_group": "Pm-3m", "property": "Mössbauer parameters", "of": {"nucleus": "197Au"}, "method": {"name": "r²SCAN", "program": "dft", "known_error": "Those of linear gold(I) were 11 to 38% too small, and those of square-planar gold(III) up to 1.9 mm/s off, most of all where the measured one is near zero."}, "notes": ["Spin–orbit coupling is left out, which can move the gradients at and beside Au. In our tests it moved some heavy elements' by next to nothing, and Bi's in Bi₂Se₃ by over half."], "structure": {"cell": {"a": 4.116}, "sites": [["Ag", "1a", 0, 0, 0], ["Au", "3c", 0, 0.5, 0.5]], "relaxed_in": "r²SCAN", "starting_structure": "a calculated one from the Materials Project"}, "values": {"sites": {"Au": {"isomer_shift_mm_per_s": null, "quadrupole_splitting_mm_per_s": -0.45, "Vzz_1e21_V_per_m2": -4.25, "asymmetry": 0, "Vzz_axis": "along ⟨100⟩"}}}, "ground_state": {"method": "r²SCAN", "program": "dft", "energy_above_hull_meV_per_atom": 0, "magnetic_order": "none"}, "notes_on_the_results": {"notes": ["The parameters are for atoms at rest. Velocities are for the γ ray of 77.3 keV. The splitting has the sign of eQVzz, for the ground level's tabulated quadrupole moment Q of +547 mb (Stone, IAEA, INDC(NDS)-0833, 2021).", "At Au the isomer shift comes out as −0.15 mm/s.", "By Löwdin's projections in the DFT code, Au's d orbitals hold 9.79 electrons, and dxy + dx²−y² − (dxz + dyz)/2 − dz² is +0.01, with z along the axis of Vzz. These counts move charge from anions to cations, so they compare only between sites with like neighbours, and to about 0.03 electron. A positive imbalance makes Vzz more positive, but uneven p orbitals, which aren't counted, often outweigh it.", "The isomer shift is against a source in Pt, from the density at the nucleus by a straight line that is fitted to the measured shifts of 12 sites. It misses those by nearly a fifth of their range, so the shift isn't given as a value."]}, "run_times": {"this_property": ["r²SCAN single point with electric field gradients (4 atoms, 13,718 k-points): 46 s on 4 vCPUs (Intel Xeon).", "r²SCAN single point with electric field gradients on a coarser k-mesh as a check (4 atoms, 5,488 k-points): 35 s on 4 vCPUs (Intel Xeon).", "r²SCAN single point (4 atoms, 3,456 k-points): 17 s on 4 vCPUs (Intel Xeon).", "Together these used 6.5 vCPU-minutes."]}}